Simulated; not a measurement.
{"formula": "BaNi2Zn3", "space_group": "Cmcm", "property": "electric field gradients and quadrupole couplings", "method": {"name": "r²SCAN", "program": "our DFT code", "known_error": "In our tests on 74 crystals, 83 quadrupole couplings of various elements lay typically 10% from the measured ones, and within 25% four times in five, though small ones can be far off."}, "notes": ["The gradients are for atoms at rest. Vzz is the tensor's principal value of largest size. A coupling is the size of eQVzz/h, for the isotope's tabulated quadrupole moment Q (Stone, IAEA, INDC(NDS)-0833, 2021). A site's number counts its element's sites in the structure's order.", "The gradient at Ni is less sure than the known error says. In our repeats of gradients over 0.3 × 10²¹ V/m² that passed our other checks, our DFT code's and VASP's sizes differed by over a quarter at 17 of 48 sites of Ni and 12 of 44 of Ir, against 4% of all others."], "caution": "Some of these results are doubtful; see the notes after them.", "structure": {"cell": {"a": 10.488, "b": 7.831, "c": 5.161}, "sites": [["Ba", "4c", 0, 0.1571, 0.25], ["Ni", "8e", 0.3049, 0, 0], ["Zn", "4c", 0, 0.5671, 0.25], ["Zn", "8g", 0.2053, 0.7693, 0.25]], "relaxed_in": "r²SCAN", "starting_structure": "a calculated one from the Open Quantum Materials Database"}, "values": {"sites": {"Ba": {"Vzz_1e21_V_per_m2": -14.9, "asymmetry": 0.2, "isotope": "137Ba", "quadrupole_coupling_size_MHz": 85.1, "highest_NQR_line_MHz": 42.8}, "Ni": {"Vzz_1e21_V_per_m2": -3.71, "asymmetry": 0.12, "isotope": "61Ni", "quadrupole_coupling_size_MHz": 14.5, "highest_NQR_line_MHz": 7.28}, "Zn1": {"Vzz_1e21_V_per_m2": -7.47, "asymmetry": 0.62, "Vzz_axis": "along a", "isotope": "67Zn", "quadrupole_coupling_size_MHz": 22.1, "highest_NQR_line_MHz": 6.22}, "Zn2": {"Vzz_1e21_V_per_m2": 7.49, "asymmetry": 0.93, "Vzz_axis": "at 81° to its shortest bond (to Ni)", "isotope": "67Zn", "quadrupole_coupling_size_MHz": 22.1, "highest_NQR_line_MHz": 5.92}}}, "ground_state": {"method": "r²SCAN", "program": "our DFT code", "energy_above_hull_meV_per_atom": 0, "magnetic_order": "none"}, "notes_on_the_results": {"notes": ["At Ba and Ni, a coarser mesh of k-points may change the gradient by up to a quarter, or by 0.04 × 10²¹ V/m² where it is small.", "Where the asymmetry is near 1, Vzz's sign and axis say little."]}, "run_times": {"this_property": ["Our DFT code, r²SCAN single point with electric field gradients, 2 runs (12 atoms): 12 s (480 k-points) and 21 s (864 k-points) on 16 vCPUs (AMD EPYC)."]}}